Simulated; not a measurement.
{"material": "amorphous SiO₂/largely crystalline HfO₂ with an oxide layer of 50% Ga and 50% Mo", "family": "dipole layers between amorphous silica and largely crystalline hafnia", "design": {"dopant": "Ga", "codopant": "Mo", "share": 50}, "added_cations_1e14_per_cm2": {"Ga": 3.63, "Mo": 3.63}, "method": "Learned potentials made this structure. NEP89 quenched the two films, and PET-MAD relaxed them, and then, with every mass set to 25 u, melted the middle of the stack at 5000 K, held it at 3200 K for 4.5 ps, cooled it to 1400 K in 9 ps and then to 100 K, and relaxed it. r²SCAN at 500 eV (PAW, Γ point, dipole correction) then relaxed it for up to 12 steps, towards 0.12 eV/Å. Atoms tagged 0 stayed where the potentials put them, and those tagged 2 moved as one body. The undoped stacks' and crystalline oxides' values were calculated beforehand in the DFT code, with the same PAW files. A threshold shift is the vacuum step of a blank, which is the same stack with a layer of HfO₂, less this stack's.", "check_against_measurements": "This method missed its check: for six elements, differences between mean shifts were 0.32 V off, where 0.25 was allowed and predicting no change gives 0.44. That supports a large change's direction, and not its size. The other quantities are unchecked. No measured shift was compared for Ga. No measured shift was compared for Mo.", "limits": "There is no silicon channel, gate metal or fixed charge, and the layer was put at the interface by hand. The potentials have no explicit long-range electrostatics. PET-MAD's energies favour large dipoles more than r²SCAN's do, so it probably exaggerates differences between layers. The slab's free faces can set its gap. The melt's height is fixed by an assumed volume for each oxide, which the added thickness mostly repeats.", "note": "This is one small glass. Its step scatters from glass to glass by 0.6 to 1.2 V, depending on the layer, so only the mean of many is a prediction. A state's shares are as the DFT code divides it among the atoms, and another division would give other shares.", "zero_of_the_shifts": "The blank only adds HfO₂ to HfO₂, which should shift nothing, yet its vacuum step lies 0.26 ± 0.05 V from that of the stack with no layer, for an unknown cause. So the zero of these shifts is unsure by about that much, and those from the blank were mostly more negative than the measured ones.", "threshold_shift_of_all_cells_V": {"mean": -0.004, "standard_error": 0.075, "cells": 128, "mean_from_the_stack_with_no_layer": 0.261}, "r2SCAN": {"vacuum_step_hafnia_less_silica_eV": -2.235, "slab_gap_eV": 2.55, "highest_filled_state_shares": {"O": 0.95, "Si": 0.0, "Hf": 0.03, "Ga": 0.0, "Mo": 0.01}, "lowest_empty_state_shares": {"O": 0.37, "Si": 0.02, "Hf": 0.01, "Ga": 0.0, "Mo": 0.6}, "threshold_shift_V": 0.458, "largest_force_left_eV_per_angstrom": 0.113, "dopants": {"Ga": {"effective_coordination_number": 4.34, "oxygen_bond_angstrom": 1.885, "share_of_its_oxygens_on_Si": 0.4, "share_of_its_oxygens_on_Hf": 0.67}, "Mo": {"effective_coordination_number": 4.04, "oxygen_bond_angstrom": 1.795, "share_of_its_oxygens_on_Si": 0.37, "share_of_its_oxygens_on_Hf": 0.37}}, "Si_O_Si_bridges": 41, "oxygens_on_one_Si": 15, "O_O_bonds": 0}, "structure_from_the_learned_potentials": {"cell_angstrom": [10.5, 10.5, 30.0], "elements": "O O Si O Si Si Si O O O O Si O O O O O O O Si O Si O Si O Si Si O O Si O Si O O O O O Si O O Si O Si Si O O Si O O O O Si Si O O O Si O Si O O O O O O O O Si O Si Si O O O O O Hf O O Hf Hf Hf O O Hf O O O O O Hf O O Hf Hf Hf Hf O O O O O Hf O Hf O O O Hf O O O O O O O Hf Hf Hf Hf Hf O Hf Hf O O O O O O Hf O O Hf O O O Hf O O Hf O O O O O Ga Mo O O O O O O Ga O O O Ga O Mo O Ga Mo O O O O O Mo", "tags": "10101110010010010110101010010010010000111011101000000100111001110110001011212111111121122221121212111121122121122222111111212111111121111221111111111111111111111111111111", "positions_angstrom": [[3.596, 1.307, 9.945], [4.858, 1.587, 7.599], [5.021, 6.92, 9.509], [4.294, 5.002, 6.678], [10.053, 1.326, 10.78], [2.603, 0.734, 11.07], [2.984, 8.785, 12.474], [9.667, 4.363, 6.082], [8.791, 8.791, 8.225], [1.131, 1.156, 10.638], [9.619, 6.216, 7.745], [8.195, 3.984, 6.703], [4.477, 5.801, 10.559], [8.882, 0.385, 5.131], [7.023, 5.058, 6.347], [9.727, 2.834, 10.362], [2.601, 3.229, 5.866], [9.693, 1.084, 12.36], [7.126, 2.566, 10.107], [2.325, 1.642, 5.967], [9.484, 9.377, 16.055], [7.65, 1.052, 5.977], [4.546, 2.273, 18.298], [9.894, 7.629, 8.482], [2.05, 2.162, 15.27], [5.708, 5.776, 6.934], [1.197, 8.036, 6.206], [0.378, 5.338, 11.676], [0.794, 8.129, 7.803], [0.125, 5.529, 6.652], [5.635, 8.238, 10.308], [8.999, 10.402, 8.231], [2.305, 1.253, 7.57], [4.624, 8.992, 12.634], [0.942, 1.291, 5.224], [7.701, 0.554, 7.529], [5.988, 5.991, 8.522], [3.509, 1.893, 8.477], [5.8, 0.46, 11.216], [8.755, 6.839, 12.264], [4.72, 4.794, 11.817], [0.524, 9.231, 5.353], [5.823, 9.329, 11.557], [3.401, 1.088, 18.668], [1.206, 7.705, 15.545], [8.339, 3.732, 8.3], [8.362, 8.177, 13.026], [3.242, 3.494, 8.486], [4.696, 9.592, 7.043], [5.389, 7.23, 6.273], [7.774, 2.646, 5.924], [4.857, 0.524, 6.342], [4.173, 8.086, 6.95], [8.464, 5.034, 10.531], [3.883, 7.493, 8.444], [3.593, 0.827, 5.358], [8.379, 3.568, 9.869], [5.339, 4.589, 18.437], [9.579, 6.077, 11.111], [1.544, 5.079, 7.312], [6.196, 0.616, 5.443], [4.451, 3.074, 14.557], [3.047, 1.381, 12.506], [9.983, 7.254, 10.045], [0.556, 6.672, 5.585], [9.254, 0.331, 9.776], [2.547, 7.285, 12.346], [10.387, 0.167, 5.711], [2.803, 8.039, 6.09], [2.924, 4.26, 7.081], [6.252, 2.053, 11.366], [10.269, 0.291, 7.321], [4.437, 10.337, 18.43], [8.399, 0.917, 22.039], [6.019, 4.488, 23.046], [7.472, 6.202, 20.424], [1.744, 6.234, 24.022], [4.933, 6.255, 21.604], [3.126, 1.034, 20.327], [1.634, 6.074, 20.07], [8.995, 4.614, 20.121], [8.149, 0.68, 16.57], [9.789, 1.453, 15.375], [8.391, 7.98, 22.1], [9.429, 0.986, 23.8], [5.036, 2.739, 21.518], [7.214, 0.858, 18.676], [6.017, 0.988, 23.053], [8.215, 2.735, 24.147], [3.074, 7.986, 23.984], [6.907, 6.24, 22.427], [2.925, 4.589, 16.689], [7.247, 2.461, 16.691], [1.744, 9.732, 24.026], [3.905, 7.976, 22.058], [6.908, 2.737, 22.428], [1.577, 9.947, 20.174], [8.213, 6.23, 24.143], [0.213, 3.678, 16.915], [10.114, 6.437, 20.256], [6.962, 9.509, 16.824], [7.475, 9.61, 20.38], [9.431, 4.486, 23.787], [1.99, 0.157, 18.348], [6.477, 6.192, 18.445], [3.07, 0.984, 23.973], [10.493, 2.728, 23.084], [2.415, 8.024, 20.38], [6.908, 9.738, 22.431], [8.398, 4.483, 22.069], [2.483, 6.146, 22.144], [8.213, 9.732, 24.153], [10.492, 6.233, 23.087], [10.491, 9.732, 23.095], [6.017, 7.988, 23.054], [0.704, 4.481, 24.86], [3.993, 4.496, 22.096], [4.047, 0.993, 22.184], [8.287, 7.794, 16.303], [8.914, 0.797, 19.974], [0.723, 1.806, 16.944], [6.541, 6.632, 16.466], [9.429, 7.986, 23.796], [0.834, 5.461, 16.438], [3.072, 4.488, 23.972], [9.571, 6.357, 16.232], [10.116, 9.445, 19.884], [2.473, 9.851, 22.148], [7.23, 2.198, 12.624], [4.482, 6.1, 14.889], [6.128, 9.499, 18.633], [4.948, 9.728, 21.559], [0.704, 0.986, 24.869], [6.624, 2.887, 18.408], [2.035, 9.503, 13.623], [5.427, 7.704, 19.097], [0.41, 1.216, 20.567], [1.743, 2.733, 24.02], [0.703, 7.98, 24.867], [0.444, 4.128, 20.25], [8.843, 7.931, 20.125], [3.092, 4.554, 20.084], [8.072, 7.699, 18.337], [2.497, 2.783, 22.106], [2.69, 9.634, 11.112], [7.495, 7.567, 14.326], [3.564, 3.956, 18.283], [3.438, 1.622, 14.318], [5.885, 5.574, 12.722], [7.527, 0.771, 14.647], [9.723, 8.882, 13.554], [1.29, 10.402, 15.969], [7.933, 4.578, 18.452], [2.176, 2.51, 18.512], [1.565, 2.677, 20.395], [5.121, 3.244, 11.486], [1.628, 5.217, 14.509], [7.303, 9.081, 12.202], [3.35, 4.596, 14.889], [3.352, 4.675, 12.694], [6.212, 5.991, 14.537], [7.866, 2.735, 20.303], [1.779, 5.707, 12.715], [0.641, 9.188, 14.923], [4.229, 0.342, 15.063], [6.775, 4.5, 14.979], [9.659, 1.16, 18.062], [1.459, 6.21, 18.18], [9.024, 3.515, 13.979], [8.716, 1.87, 13.769]]}, "structure_after_r2SCAN": {"cell_angstrom": [10.5, 10.5, 30.0], "elements": "O O Si O Si Si Si O O O O Si O O O O O O O Si O Si O Si O Si Si O O Si O Si O O O O O Si O O Si O Si Si O O Si O O O O Si Si O O O Si O Si O O O O O O O O Si O Si Si O O O O O Hf O O Hf Hf Hf O O Hf O O O O O Hf O O Hf Hf Hf Hf O O O O O Hf O Hf O O O Hf O O O O O O O Hf Hf Hf Hf Hf O Hf Hf O O O O O O Hf O O Hf O O O Hf O O Hf O O O O O Ga Mo O O O O O O Ga O O O Ga O Mo O Ga Mo O O O O O Mo", "tags": "10101110010010010110101010010010010000111011101000000100111001110110001011212111111121122221121212111121122121122222111111212111111121111221111111111111111111111111111111", "positions_angstrom": [[3.517, 1.256, 9.935], [4.858, 1.587, 7.599], [4.987, 6.886, 9.508], [4.294, 5.002, 6.678], [9.959, 1.338, 10.816], [2.478, 0.728, 11.048], [2.752, 8.776, 12.466], [9.667, 4.363, 6.082], [8.791, 8.791, 8.225], [1.046, 1.303, 10.656], [9.619, 6.216, 7.745], [8.195, 3.984, 6.703], [4.39, 5.755, 10.516], [8.882, 0.385, 5.131], [7.023, 5.058, 6.347], [9.534, 2.837, 10.475], [2.601, 3.229, 5.866], [9.586, 0.994, 12.377], [6.958, 2.592, 10.064], [2.325, 1.642, 5.967], [9.224, 9.185, 16.076], [7.65, 1.052, 5.977], [4.198, 2.039, 18.383], [9.894, 7.629, 8.482], [1.8, 1.896, 15.306], [5.708, 5.776, 6.934], [1.197, 8.036, 6.206], [0.187, 5.321, 11.718], [0.794, 8.129, 7.803], [0.125, 5.529, 6.652], [5.564, 8.198, 10.344], [8.999, 10.402, 8.231], [2.305, 1.253, 7.57], [4.39, 9.009, 12.582], [0.942, 1.291, 5.224], [7.701, 0.554, 7.529], [5.988, 5.991, 8.522], [3.509, 1.893, 8.477], [5.694, 0.432, 11.202], [8.55, 6.848, 12.19], [4.558, 4.75, 11.785], [0.524, 9.231, 5.353], [5.655, 9.31, 11.576], [3.051, 0.834, 18.723], [0.942, 7.529, 15.464], [8.339, 3.732, 8.3], [8.137, 8.096, 13.068], [3.242, 3.494, 8.486], [4.696, 9.592, 7.043], [5.389, 7.23, 6.273], [7.774, 2.646, 5.924], [4.857, 0.524, 6.342], [4.173, 8.086, 6.95], [8.309, 5.058, 10.492], [3.883, 7.493, 8.444], [3.593, 0.827, 5.358], [8.238, 3.576, 9.868], [4.987, 4.369, 18.482], [9.434, 6.082, 11.086], [1.544, 5.079, 7.312], [6.196, 0.616, 5.443], [4.175, 2.921, 14.6], [2.956, 1.283, 12.512], [9.934, 7.244, 10.046], [0.556, 6.672, 5.585], [9.228, 0.333, 9.777], [2.344, 7.263, 12.392], [10.387, 0.167, 5.711], [2.803, 8.039, 6.09], [2.924, 4.26, 7.081], [6.118, 2.033, 11.333], [10.269, 0.291, 7.321], [4.115, 10.115, 18.451], [8.002, 0.664, 22.077], [5.612, 4.237, 23.089], [7.086, 5.967, 20.458], [1.338, 5.983, 24.066], [4.531, 6.005, 21.646], [2.771, 0.781, 20.381], [1.248, 5.827, 20.091], [8.606, 4.385, 20.175], [7.831, 0.498, 16.524], [9.525, 1.262, 15.402], [7.983, 7.727, 22.152], [9.023, 0.734, 23.844], [4.634, 2.49, 21.58], [6.882, 0.622, 18.71], [5.611, 0.736, 23.096], [7.809, 2.484, 24.191], [2.667, 7.735, 24.028], [6.5, 5.989, 22.471], [2.652, 4.367, 16.712], [6.875, 2.243, 16.727], [1.338, 9.48, 24.07], [3.491, 7.724, 22.104], [6.501, 2.485, 22.472], [1.194, 9.701, 20.225], [7.807, 5.978, 24.186], [-0.043, 3.493, 16.905], [9.736, 6.212, 20.262], [6.671, 9.314, 16.796], [7.065, 9.359, 20.422], [9.024, 4.235, 23.831], [1.657, -0.132, 18.432], [6.143, 5.958, 18.444], [2.663, 0.732, 24.017], [10.086, 2.476, 23.128], [2.032, 7.768, 20.439], [6.501, 9.486, 22.474], [7.991, 4.251, 22.12], [2.077, 5.887, 22.19], [7.806, 9.48, 24.197], [10.085, 5.982, 23.13], [10.085, 9.48, 23.139], [5.61, 7.736, 23.098], [0.298, 4.23, 24.904], [3.589, 4.247, 22.15], [3.649, 0.739, 22.241], [8.04, 7.615, 16.35], [8.556, 0.557, 19.998], [0.388, 1.61, 16.956], [6.325, 6.382, 16.466], [9.023, 7.735, 23.84], [0.586, 5.27, 16.423], [2.665, 4.236, 24.016], [9.336, 6.188, 16.334], [9.726, 9.216, 19.955], [2.067, 9.6, 22.201], [7.131, 2.186, 12.575], [4.289, 5.887, 14.911], [5.807, 9.271, 18.6], [4.54, 9.472, 21.631], [0.297, 0.735, 24.913], [6.264, 2.641, 18.453], [1.829, 9.48, 13.661], [5.094, 7.475, 19.052], [0.043, 0.995, 20.613], [1.336, 2.481, 24.064], [0.296, 7.729, 24.911], [0.055, 3.888, 20.294], [8.447, 7.702, 20.178], [2.691, 4.268, 20.13], [7.718, 7.511, 18.375], [2.092, 2.534, 22.157], [2.407, 9.62, 11.105], [7.325, 7.379, 14.35], [3.215, 3.718, 18.325], [3.217, 1.43, 14.358], [5.702, 5.512, 12.722], [7.298, 0.668, 14.589], [9.495, 8.817, 13.588], [1.028, 10.194, 16.065], [7.582, 4.329, 18.494], [1.832, 2.246, 18.54], [1.206, 2.454, 20.422], [4.974, 3.197, 11.492], [1.427, 5.061, 14.498], [7.074, 9.053, 12.33], [3.123, 4.437, 14.922], [3.182, 4.628, 12.633], [6.023, 5.795, 14.55], [7.466, 2.506, 20.366], [1.623, 5.648, 12.721], [0.409, 9.054, 14.927], [4.074, 0.197, 15.111], [6.583, 4.276, 14.895], [9.316, 0.98, 18.092], [1.181, 5.972, 18.206], [8.946, 3.371, 14.029], [8.544, 1.762, 13.748]]}, "run_times": ["melt and quench of 2 cells with the learned potential PET-MAD, 64 runs (170 atoms): 2,516 to 6,238 s each on 4 vCPUs (AMD EPYC, Intel Xeon).", "r²SCAN relaxation, 128 runs (170 atoms): 104 to 777 s each on 16 vCPUs (AMD EPYC, Intel Xeon).", "HSE06 single point, 4 runs (170 atoms): 717 to 987 s each on 16 vCPUs (AMD EPYC, Intel Xeon)."]}